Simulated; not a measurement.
{"material": "amorphous As₁₈Se₆₃Te₁₉", "family": "infrared chalcogenide glasses", "design": {"base": "Se", "second": "Te", "second_percent": 19, "third": "As", "third_percent": 18, "fourth": null, "fourth_percent": 0}, "nominal_atomic_percent": {"As": 18.0, "Se": 63.0, "Te": 19.0}, "method": "A learned potential (a NEP) made 4 melts of about 100 atoms at 1400 K. The DFT code then cooled them on r²SCAN+rVV10's own forces, from 1200 to 300 K at 14 K/ps under 0.3 GPa, at Γ, with large-core PAW datasets, a cutoff of 300 eV, a smearing of 0.15 eV, steps of 10 fs and a loose convergence of the electrons. It then relaxed the atoms and the volume at 0 K, with its usual datasets. The load was chosen to bring six trial glasses near their measured densities when a learned potential cooled them. So fast a quench leaves more disorder than a real glass has, and the composition may really crystallise or unmix. The DFT code calculated the cells in r²SCAN+rVV10 at Γ, without spin. A cell counts as relaxed if no force is over 0.15 eV/Å. A learned potential proposes how the ions follow a strain or a field, and directions in which it slides are pinned. That can leave one cell's modulus a fifth too high. The moduli are Voigt's averages, an upper bound. Neighbours are counted within 0.4 Å of the sum of their covalent radii but not across four-membered rings, and their means are over the atoms. The mean bond length averages each kind of bond's median. The formation energy is from the elements' crystals, in the same build and at the same cutoff but on their own k-meshes, with no correction. The electrons' responses are plain r²SCAN's. ε∞ and the Born charges are by perturbation theory, on a shifted 2×2×2 mesh. The spectrum is the DFT code's, of independent electrons on a 2×2×2 mesh, with the empty bands raised by HSE06's shift. Tauc's line is fitted where α is 100,000 to 400,000 per cm. The index is at 1550 nm, from that spectrum alone. The index leaves out the defects' absorption, below the Tauc gap or under 0.25 eV in r²SCAN. From that cut up to the foot of the range of Tauc's fit, or to 0.2 eV above the cut if that is higher, ε₂ is capped by a curve of Tauc's form, (1 − cut/E)², which is scaled to meet the spectrum there, so that ε₂ falls to zero with no step. That shape is a choice. The index's standard error holds the cut and the cap still. A nearly gapless cell's index can be a fifth from the others'. In plain r²SCAN the mean gap of the cells is 0.96 eV at Γ, but 0.90 eV on the spectrum's mesh, so a gap at Γ can overstate a cell's band gap.", "check_against_measurements": "None of these values has been checked against measurements.", "density_g_per_cm3": {"mean": 4.62, "standard_error": 0.019, "cells": 4}, "youngs_modulus_gpa": null, "refractive_index": {"mean": 2.964, "standard_error": 0.025, "cells": 4}, "static_dielectric_constant": {"mean": 12.375, "standard_error": 0.565, "cells": 4}, "tauc_gap_ev": {"mean": 1.314, "standard_error": 0.042, "cells": 4}, "mean_coordination": {"mean": 2.205, "standard_error": 0.01, "cells": 4}, "mean_bond_length_angstrom": {"mean": 2.469, "standard_error": 0.002, "cells": 4}, "formation_energy_ev_per_atom": {"mean": 0.035, "standard_error": 0.003, "cells": 4}, "reuss_lower_bound_on_youngs_modulus_gpa": null, "neighbours": {"As": {"As": {"number": 0.222, "median_distance_angstrom": 2.504}, "Se": {"number": 2.458, "median_distance_angstrom": 2.426}, "Te": {"number": 0.319, "median_distance_angstrom": 2.669}}, "Se": {"As": {"number": 0.702, "median_distance_angstrom": 2.426}, "Se": {"number": 0.81, "median_distance_angstrom": 2.356}, "Te": {"number": 0.484, "median_distance_angstrom": 2.563}}, "Te": {"As": {"number": 0.303, "median_distance_angstrom": 2.669}, "Se": {"number": 1.605, "median_distance_angstrom": 2.563}, "Te": {"number": 0.237, "median_distance_angstrom": 2.774}}}, "spectrum": {"note": "Near and below the gap it includes the defect states that so fast a quench leaves. There one cell's transition can dominate, and so coarse a mesh can exaggerate it.", "photon_energy_ev": [0.3, 0.8, 1.3, 1.8, 2.3, 2.8, 3.3, 3.8, 4.3], "epsilon_2": [0.0, 0.0, 0.071, 2.134, 6.159, 8.935, 9.947, 9.958, 9.41]}, "each_cells_hse06_gap_between_levels_at_gamma_ev": [1.187, 1.696, 1.258, 1.393], "hse06_shift_of_the_spectrum_ev": 0.477, "each_cells_refractive_index": [3.005, 2.91, 2.932, 3.008], "notes_on_the_results": {"why_null": "Values of youngs_modulus_gpa and reuss_lower_bound_on_youngs_modulus_gpa that aren't known to be sound are left out.", "remarks": ["HSE06's highest filled and lowest empty levels at Γ may be a defect's.", "HSE06's shift is how much further apart it puts the six levels on each side of the gap, on average, than r²SCAN does.", "Tauc's line is fitted to the cells' mean r²SCAN spectrum of independent electrons, raised by HSE06's shift, where α is 100,000 to 400,000 cm⁻¹.", "The cells that have a spectrum have a mean density of 4.620 g/cm³.", "The index depends on the place and the shape of its cut. With a linear ramp from 0.2 eV below the cut to 0.2 eV above it, in place of the cap, it would be 2.966."]}, "run_times": ["melt and quench on a learned NEP in LAMMPS, and an anneal on PET-MAD-S 1.6, of which only 4 hot melts are used here, 6 runs (100 atoms): 859 to 1,311 s each on 4 vCPUs (AMD EPYC, Intel Xeon).", "r²SCAN+rVV10 dynamics in the DFT code, for one of a quench's four stages, 16 runs (100 atoms): 179 to 273 s each on one H100.", "r²SCAN+rVV10 relaxation, 4 runs (100 atoms): 281 to 431 s each on 8 vCPUs (Intel Xeon).", "r²SCAN optical spectrum and HSE06 levels in the DFT code, 4 runs (100 atoms): 358 to 676 s each on 16 vCPUs (Intel Xeon).", "r²SCAN+rVV10 elastic constants in the DFT code, with the ions' moves proposed by the learned potential PET-MAD-S 1.6, 4 runs (100 atoms): 246 to 443 s each on 16 vCPUs (AMD EPYC, Intel Xeon).", "r²SCAN response to a field in the DFT code, 4 runs (100 atoms): 21 to 25 s each on one H100.", "r²SCAN+rVV10 force constants in the DFT code, along moves proposed by the learned potential PET-MAD-S 1.6, 4 runs (100 atoms): 148 to 204 s each on 16 vCPUs (AMD EPYC, Intel Xeon)."]}